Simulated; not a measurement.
{"formula": "NbZn4", "space_group": "Imma", "property": "Bader charges", "method": {"name": "r²SCAN, with Bader's analysis of the density", "program": "our DFT code", "known_error": "In our tests on over 100 crystals, our DFT code's and VASP's mean charges of an element differed by 0.01 e in the median, and by about 0.3 e at most, in perchlorates, where our DFT code's match a calculation with all the electrons."}, "notes": ["A Bader charge is not an oxidation state: in a salt it's usually smaller, and in an alloy it also counts how the atoms share the space.", "Our own script averages the atoms' charges, and gives any maximum of the density on a bond between two like atoms of a non-metal or metalloid to those atoms.", "Electrons between the atoms, as in an electride, count as an atom's unless the density has a maximum there."], "structure": {"cell": {"a": 4.103, "b": 5.582, "c": 12.924}, "sites": [["Nb", "4e", 0, 0.25, 0.3982], ["Zn", "4a", 0, 0, 0], ["Zn", "4e", 0, 0.25, 0.6125], ["Zn", "8h", 0, 0.008, 0.1992]], "relaxed_in": "r²SCAN", "starting_structure": "a calculated one from the Alexandria database"}, "values": {"mean_charges_e": {"Nb": 0.83, "Zn": -0.21}, "mean_basin_volumes_Å3": {"Nb": 15.8, "Zn": 14.5}}, "ground_state": {"method": "r²SCAN", "program": "our DFT code", "energy_above_hull_meV_per_atom": 69, "magnetic_order": "none"}, "run_times": {"this_property": ["Our DFT code, r²SCAN single point with Bader charges (10 atoms, 576 k-points): 32 s on 4 vCPUs (AMD EPYC)."]}}